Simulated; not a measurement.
{"formula": "Ca2GeP2", "space_group": "Cmc2_1", "property": "Pockels effect", "method": {"name": "r²SCAN perturbation theory for χ⁽²⁾, the Raman tensors, the Born charges and the vibrations at Γ, in a clamped cell at 0 K and at low optical frequency", "program": "The DFT code, with our own scripts for combining those by Veithen, Gonze and Ghosez's formula", "known_error": "In our tests on three crystals whose gaps in r²SCAN are under 1.5 eV, CdSe's r was 0.9 times the measured one, GaAs's 1.4 times, and CuCl's had the wrong sign."}, "notes": ["r is in Voigt's notation, with x, y and z along a, b and c. Symmetry gives the entries that aren't listed, and all change sign in the inverted crystal.", "Each largest value is over all polarisations of the light and directions of the field. The field's sense, which isn't given, is the one that makes r positive, and its parts' signs follow that.", "A field E changes the refractive index n by −n³rE/2."], "caution": "The crystal's structure or ground state is in some doubt; see the notes after the results.", "structure": {"cell": {"a": 3.809, "b": 19.024, "c": 6.204}, "sites": [["Ca", "4a", 0, 0.0357, 0], ["Ca", "4a", 0, 0.1952, 0.2978], ["Ge", "4a", 0, 0.3883, 0.1929], ["P", "4a", 0, 0.1872, 0.7817], ["P", "4a", 0, 0.4192, 0.8246]], "relaxed_in": "r²SCAN", "starting_structure": "a calculated one from the Alexandria database"}, "values": {"largest_r_pm_per_V": 3.36, "largest_n3r_pm_per_V": 114, "largest_n3r_over_the_permittivity_along_the_field_pm_per_V": 6.07, "of_the_largest_r": {"light_polarised": "along c", "field": "along c", "electrons_part_pm_per_V": 3.51, "ions_part_pm_per_V": -0.15, "clamped_permittivity_along_the_field": 18.8, "vibrations_that_give_most": [{"frequency_cm-1": 176, "part_pm_per_V": -1.65, "kinetic_energy": "48% on Ca and 46% on P"}, {"frequency_cm-1": 333, "part_pm_per_V": 1.32, "kinetic_energy": "76% on P and 21% on Ge"}]}, "r_pm_per_V": {"r33": -3.36, "r51": -1.51, "r42": -1.22, "r23": -0.55, "r13": -0.48}, "electrons_parts_pm_per_V": {"r33": -3.51, "r51": -0.65, "r42": -0.67, "r23": -0.66, "r13": -0.56}, "ions_parts_pm_per_V": {"r33": 0.15, "r51": -0.85, "r42": -0.54, "r23": 0.11, "r13": 0.07}, "refractive_indices_for_light_polarised": {"along a": 3.503, "along b": 3.269, "along c": 3.237}}, "ground_state": {"method": "r²SCAN", "program": "dft", "energy_above_hull_meV_per_atom": 89, "magnetic_order": "none"}, "notes_on_the_results": {"notes": ["The electrons' response keeps r²SCAN's own gap, which is about 0.6 eV on its k-mesh, though a mesh can miss the band edges. The cell is clamped, as above its acoustic resonances, so the part that a piezoelectric strain adds is left out.", "The product n³r is largest for about the same light and field as r.", "The ratio of n³r to the clamped permittivity along the field is largest for about the same light and field as r.", "The remaining notes are on the crystal's structure and ground state.", "In a separate calculation of its elastic constants at 0 K, a strain lowered the structure's energy, so it came out mechanically unstable. These values are for it undistorted.", "Another structure of this formula, one built by analogy with a form of Ba₂GeP₂, in space group P2_1/c, lies 30 meV per atom below the crystal.", "In r²SCAN, a gap as narrow as this crystal's is often half the real one, or less."]}, "run_times": {"this_property": ["r²SCAN DFPT Raman tensors and χ⁽²⁾ with their ground state (10 atoms, 48 k-points, 384-point k-mesh for the density and further k-points of its own for the field's response): 31 min on 16 vCPUs (Intel Xeon).", "r²SCAN DFPT Γ-point phonons, permittivity and Born charges with their ground state (10 atoms, 135 k-points, 336-point k-mesh for the density and further k-points of its own for the field's response): 2.8 min on 16 vCPUs (Intel Xeon).", "Together these used 9.0 vCPU-hours."]}}